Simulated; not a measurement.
{"formula": "Fr2KI3", "space_group": "P-3m1", "property": "barrier to an ion's migration", "of": {"ion": "I", "charge": -1, "mechanism": "interstitial", "path": "the easiest"}, "method": {"name": "a search for hops in the learned potential PET-MAD, which gave no path to be calculated in r²SCAN+rVV10", "program": "UPET 0.3.1 and ASE 3.30", "known_error": "For insulators' own interstitials we have compared only four barriers with measurements, and plain r²SCAN was 0.2 to 0.4 eV too low for F in three fluorites, and 0.06 for Ag in AgBr."}, "notes": ["Within one search, any second potential only recalculates the energies, with no atom moved, and its figures aren't given here.", "The values leave out spin–orbit coupling.", "The remaining notes are on the crystal's structure and ground state.", "Nearly all the compounds of Fr from which the hull is built are copies of like elements' compounds, so a missing competing phase is likelier than usual.", "The gap of a halide in r²SCAN+rVV10 is typically 25 to 35% too narrow, by our tests.", "With spin–orbit coupling a gap in r²SCAN+rVV10 is usually too narrow, so it needn't be nearer the real one than the gap without."], "values": {"barrier_eV": null}, "structure": {"cell": {"a": 5.276, "c": 13.342}, "sites": [["Fr", "2d", "1/3", "2/3", 0.3196], ["K", "1a", 0, 0, 0], ["I", "1b", 0, 0, 0.5], ["I", "2d", "1/3", "2/3", 0.8612]], "relaxed_in": "r²SCAN+rVV10", "starting_structure": "a guess, made by putting other elements into another crystal's structure, with its cell estimated from like compounds, by learned potentials and a fit to DFT's volumes"}, "ground_state": {"method": "r²SCAN+rVV10", "program": "dft", "energy_above_hull_meV_per_atom": 47, "magnetic_order": "none"}, "notes_on_the_results": {"notes": ["No barrier is given, since in the learned potential PET-MAD the atoms round the interstitial rearrange too far for it to be followed from site to site, which can be a sign that the crystal itself is unstable. That rests on structures that the potential relaxed and DFT didn't."]}, "run_times": {"this_property": ["The learned potential PET-MAD, relaxations and nudged elastic bands for an interstitial's hops, unfinished (55 atoms): 66 s on 16 vCPUs (AMD EPYC)."]}}